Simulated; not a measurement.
{"formula": "Na3ThF7", "space_group": "Cm", "property": "refractive index and optical absorption", "method": {"name": "r²SCAN by independent particles, moved to HSE06's gap, without excitons, local fields, phonons or spin–orbit coupling", "program": "dft", "known_error": "In our tests on 54 crystals with direct gaps over 1.2 eV, it missed the refractive index measured below the gap by 3% on average, while Abbe numbers were about a quarter too high, and absorption near the edge was often only half the measured."}, "notes": ["The onsets rest on HSE06's gap, which is too narrow in such halides, and leave out excitons, which lower a real edge and so take back part of that error. In our tests on five, that gap lay from 1.5 eV under the measured edge of absorption to 0.3 above it.", "The remaining notes are on the crystal's structure and ground state.", "The gap of a halide in r²SCAN is typically 25 to 35% too narrow, by our tests.", "With spin–orbit coupling a gap in r²SCAN is usually too narrow, so it needn't be nearer the real one than the gap without."], "caution": "Some of these results are doubtful; see the notes after them.", "values": {"refractive_index_at_long_wavelengths": 1.41, "electronic_permittivity": 1.97, "refractive_index_at_589_nm": 1.41, "refractive_index_at_589_nm_by_polarisation": {"at 21° from a": 1.41, "along b": 1.41, "at 14° from c": 1.42}, "birefringence_at_long_wavelengths": 0.011, "birefringence_at_589_nm": 0.011, "abbe_number": 86, "onset_of_direct_absorption_at_1_per_μm_eV": 8.4, "onset_above_band_gap_eV": 0.35, "onset_of_direct_absorption_at_10_per_μm_eV": 9.34, "direct_absorption_at_589_nm_per_μm": 0, "efficiency_of_an_ideal_solar_cell_0.5_μm_thick_by_direct_absorption_percent": 0.0}, "structure": {"cell": {"a": 7.803, "b": 8.113, "c": 6.615, "beta": 125.07}, "sites": [["Na", "2a", 0, 0, 0], ["Na", "4b", 0.0295, 0.2731, 0.59], ["Th", "2a", 0.4825, 0, 0.0534], ["F", "2a", 0.1254, 0, 0.7636], ["F", "2a", 0.3569, 0, 0.2942], ["F", "2a", 0.669, 0, 0.8839], ["F", "4b", 0.1836, 0.3083, 0.3421], ["F", "4b", 0.3986, 0.2427, 0.8402]], "relaxed_in": "r²SCAN", "starting_structure": "a calculated one from the Alexandria database"}, "ground_state": {"method": "r²SCAN", "program": "dft", "energy_above_hull_meV_per_atom": 59, "magnetic_order": "none"}, "notes_on_the_results": {"notes": ["Every transition is moved up by 1.37 eV, which makes the least direct gap 8.13 eV, as in HSE06. The band gap in HSE06 is 8.05 eV, and without phonons nothing is absorbed between the two.", "The transition across r²SCAN's least direct gap, at Γ, is weak: its Kane energy 2|p|²/m is 0.51 eV, as a mean over polarisations. That is summed over the 2 transitions within about 0.03 eV of the lowest. The first transition at that point whose mean Kane energy is 1 eV or more lies 0.57 eV higher.", "Some polarisation reaches 1 per μm at 8.20 eV, and at 8.66 eV all of them do, a spread of 0.47 eV. The first polarisation lies at 50° from c and the last at 5° from a, 80° apart.", "Up to 15 eV, the mean ε₂, smoothed by 0.1 eV, has peaks of 1.7 at 10.1 eV and 2.2 at 11.9 eV.", "Spin–orbit coupling, which is left out, narrows the least direct gap by 0.23 eV, and may move the onsets by as much.", "The remaining notes are on the crystal's structure and ground state.", "Another structure of this formula, one built by analogy with a form of Na₃CeF₇, in space group Cm too, with much the same sites, lies 6 meV per atom below the crystal."]}, "run_times": {"this_property": ["HSE06 single point with band energies (11 atoms, 32 k-points, bands at 3 k-points): 14 s on 16 vCPUs (Intel Xeon).", "r²SCAN single point with independent-particle optics (11 atoms, 96 k-points, 48-point k-mesh for the optics, 98 bands, k·p interpolation between the k-points): 37 s on 4 vCPUs (AMD EPYC).", "r²SCAN single point with independent-particle optics (11 atoms, 96 k-points, 1 k-point for the optics, 39 empty bands): 32 s on 4 vCPUs (Intel Xeon).", "Together these used 8.3 vCPU-minutes."]}}